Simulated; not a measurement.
{"title": "The residual resistivity of Cu (fcc) with W on sites of Cu, 2.9 for each 100 of all its sites", "composition, at.%": {"Cu": 97.1, "W": 2.9}, "the perfect crystal": "Cu (fcc), Fm-3m (225)", "series": ["The residual resistivity of Cu (fcc) with W on sites of Cu", "The residual resistivity of Cu (fcc) with defects, about 3 for each 100 of all the crystal's sites", "The residual resistivity of metals with W on sites of the host, about 3 for each 100 of all the crystal's sites"], "method": "The Kubo–Greenwood formula, summed by our own script on the levels and velocities of plane-wave PAW DFT in VASP 6.6.1, in r²SCAN, PBEsol and LDA, all on structures that PBEsol relaxed at 400 eV on 2×2×2 k-points. Each method has one self-consistent run on each cell, on 8 other inequivalent k-points, at 400 eV, with a Gaussian smearing of 0.1 eV and the PBE PAW datasets Cu and W. The runs have no spin, and no moments were tried. A periodic cell conducts perfectly by itself, so each one's conductivity, as a mean over directions, was summed with an added scattering rate η of 0.1 to 0.5 eV (a Lorentzian's half width), and fitted to 1/(ρ + aη) + cη. The result is the cells' mean ρ, and the extrapolation is our own. The atoms are at rest, so it leaves out phonons, as well as grain boundaries, surfaces, spin–orbit coupling and localisation beyond the cell.", "structures found by": "Three supercells of different shapes each had 208 Cu sites. In each, 6 random Cu atoms were replaced by W. Each cell was shaken and relaxed on the learned potential PET-MAD, and PBEsol then relaxed its atoms and its cell. The disorder is frozen in, and wasn't annealed. We didn't calculate whether the crystal would hold so much, or would hold it in this form, so a real film may instead have other defects, clusters or a second phase.", "our tests": "We compared about 680 of our results with about 3 defects for each 100 sites, in PBEsol, with the dilute limit by another method and program, which they needn't match exactly. In hosts with ample carriers, about 530 defects with no spin gave a median of 0.99 times that limit, with four fifths between 0.78 and 1.22 times, and all between 0.3 and 2.5. Another 70 weak scatterers, whose limit is under 5 µΩ·cm, gave 0.8 to 2.3 times, and 34 that were run with spin 0.2 to 1.9. In semimetals and other hosts with few carriers, 46 gave 0.1 to 3.3 times. That leaves out the cases that we call unresolved and ten whose guests lay in another place, and no larger amount was compared. The functionals share these errors, so their spread is no bound on them.", "lab check": "This method narrowly passed its lab check on crystals. r²SCAN (or PBEsol, for three with moments) was off by a factor of 1.32 on average, where our limit for passing is 1.35, against the measured residual resistivities of 21 crystals with 2 to 26% of vacancies or solutes. It gave 0.6 to 1.3 times the measured value, but 3.5 times for one nitride whose perfect crystal is unstable. It put in the right order all ten pairs that differ only in amount, and whose measured values differ by over 20%. None had interstitials or exchanged atoms, and none was of NiAl, TiN, Ru, Mo, Rh or Ir.", "doubts": ["Some of these results are doubtful; see the notes after them."], "results": {"r²SCAN": {"the residual resistivity, in µΩ·cm": 41.0, "the same from each cell alone, µΩ·cm": [53.9, 35.0, 34.3], "the same from η of 0.2 to 0.6 eV, µΩ·cm": 43.7, "the same for the perfect crystal, which should give zero, µΩ·cm": 0.0, "states at the Fermi level, per eV and atom": 0.33, "the perfect crystal's states there": 0.29}, "PBEsol": {"the residual resistivity, in µΩ·cm": 41.4, "the same from each cell alone, µΩ·cm": [54.3, 35.4, 34.5], "the same from η of 0.2 to 0.6 eV, µΩ·cm": 43.9, "the same for the perfect crystal, which should give zero, µΩ·cm": 0.0, "states at the Fermi level, per eV and atom": 0.35, "the perfect crystal's states there": 0.31}, "LDA": {"the residual resistivity, in µΩ·cm": 41.6, "the same from each cell alone, µΩ·cm": [54.8, 35.1, 34.8], "the same from η of 0.2 to 0.6 eV, µΩ·cm": 44.0, "the same for the perfect crystal, which should give zero, µΩ·cm": 0.0, "states at the Fermi level, per eV and atom": 0.35, "the perfect crystal's states there": 0.31}}, "the methods' range, as % of their mean": 1, "the resistivity over the number of defects for each 100 of all the sites, µΩ·cm": {"r²SCAN": 14, "PBEsol": 14, "LDA": 14}, "each element's rough share of the states at the Fermi level within the atoms' spheres, in r²SCAN, %": {"Cu": 85, "W": 15}, "the relaxed cells, in PBEsol": {"density, g/cm³": 9.71, "the perfect crystal's density, g/cm³": 9.37, "swelling over the perfect crystal with as many sites, % by volume (unsure by 0.5 points or more)": 1.7, "the largest principal strain of any cell against the perfect crystal, at equal volumes, % (unsure by up to 2 points)": 0.6, "rms move of the atoms from their sites, Å": 0.04, "shortest and typical distance from an atom of the first element to the nearest of the second, Å": {"W–W": [2.43, 3.96], "W–Cu": [2.52, 2.55], "Cu–Cu": [2.44, 2.51]}}, "the first cell": {"vectors, Å": [[3.576, -8.96, 8.919], [3.574, -7.171, -10.706], [12.546, 5.392, 0.003]], "atoms, Å": [["Cu", 16.13, -3.55, -8.87], ["Cu", 16.14, -5.39, -7.08], ["Cu", 16.11, -7.18, -5.33], ["Cu", 14.33, -10.74, -3.56], ["Cu", 16.12, -8.95, -3.55], ["Cu", 17.9, -7.15, -3.56], ["Cu", 14.35, -12.49, -1.75], ["Cu", 16.14, -10.72, -1.77], ["Cu", 17.91, -8.93, -1.77], ["Cu", 10.78, -5.35, -8.9], ["Cu", 12.55, -3.54, -8.9], ["Cu", 14.34, -1.76, -8.9], ["Cu", 8.97, -8.97, -7.12], ["Cu", 10.77, -7.17, -7.1], ["Cu", 12.52, -5.37, -7.1], ["Cu", 14.33, -3.56, -7.1], ["Cu", 8.94, -10.76, -5.35], ["Cu", 10.75, -8.97, -5.34], ["Cu", 12.53, -7.17, -5.32], ["Cu", 14.32, -5.38, -5.33], ["Cu", 16.11, -3.58, -5.33], ["Cu", 8.95, -12.53, -3.58], ["Cu", 10.73, -10.73, -3.56], ["Cu", 12.54, -8.96, -3.55], ["Cu", 14.33, -7.17, -3.55], ["Cu", 16.12, -5.36, -3.57], ["Cu", 8.9, -14.27, -1.78], ["Cu", 10.73, -12.53, -1.78], ["Cu", 12.53, -10.74, -1.77], ["Cu", 14.33, -8.95, -1.77], ["Cu", 16.12, -7.15, -1.78], ["Cu", 14.32, -10.71, 0.01], ["Cu", 16.12, -8.94, 0.01], ["Cu", 17.9, -7.13, 0.01], ["Cu", 5.3, -7.1, -8.86], ["Cu", 7.17, -5.31, -8.87], ["Cu", 8.96, -3.56, -8.9], ["Cu", 5.35, -8.98, -7.12], ["Cu", 7.17, -7.16, -7.13], ["Cu", 8.97, -5.36, -7.12], ["Cu", 10.75, -3.57, -7.13], ["Cu", 12.53, -1.78, -7.13], ["Cu", 14.32, 0.02, -7.12], ["Cu", 5.38, -10.77, -5.33], ["Cu", 7.16, -8.97, -5.37], ["Cu", 8.96, -7.17, -5.36], ["Cu", 10.73, -5.38, -5.33], ["Cu", 12.52, -3.59, -5.34], ["Cu", 14.31, -1.79, -5.35], ["Cu", 7.17, -10.76, -3.56], ["Cu", 8.94, -8.96, -3.58], ["Cu", 10.74, -7.18, -3.57], ["Cu", 12.53, -5.38, -3.56], ["Cu", 14.32, -3.58, -3.56], ["Cu", 7.14, -12.51, -1.78], ["Cu", 8.95, -10.75, -1.77], ["Cu", 10.74, -8.97, -1.78], ["Cu", 12.53, -7.17, -1.78], ["Cu", 14.33, -5.37, -1.79], ["Cu", 16.12, -3.57, -1.78], ["Cu", 7.13, -14.3, 0.02], ["Cu", 8.94, -12.53, 0.02], ["Cu", 10.74, -10.74, 0.01], ["Cu", 12.52, -8.95, -0.01], ["Cu", 14.32, -7.15, -0.01], ["Cu", 16.11, -5.35, 0.0], ["Cu", 12.55, -10.74, 1.78], ["Cu", 14.31, -8.93, 1.77], ["Cu", 16.11, -7.14, 1.76], ["Cu", 3.56, -7.16, -7.1], ["Cu", 5.37, -5.35, -7.12], ["Cu", 7.17, -3.56, -7.12], ["Cu", 5.38, -7.17, -5.36], ["Cu", 7.17, -5.37, -5.36], ["Cu", 8.96, -3.58, -5.35], ["Cu", 10.74, -1.79, -5.36], ["Cu", 12.5, 0.01, -5.38], ["Cu", 5.38, -8.98, -3.58], ["Cu", 7.16, -7.18, -3.58], ["Cu", 8.94, -5.4, -3.57], ["Cu", 10.72, -3.61, -3.57], ["Cu", 12.49, -1.82, -3.57], ["Cu", 5.36, -10.74, -1.78], ["Cu", 7.16, -8.96, -1.79], ["Cu", 8.96, -7.19, -1.79], ["Cu", 10.73, -5.38, -1.79], ["Cu", 12.52, -3.6, -1.78], ["Cu", 14.31, -1.82, -1.77], ["Cu", 7.16, -10.74, 0.01], ["Cu", 8.95, -8.96, 0.0], ["Cu", 10.74, -7.17, 0.0], ["Cu", 12.52, -5.37, -0.01], ["Cu", 14.32, -3.59, 0.0], ["Cu", 7.15, -12.52, 1.79], ["Cu", 8.95, -10.74, 1.79], ["Cu", 10.75, -8.96, 1.78], ["Cu", 12.53, -7.15, 1.77], ["Cu", 14.31, -5.36, 1.77], ["Cu", 16.13, -3.57, 1.78], ["Cu", 12.55, -8.95, 3.54], ["Cu", 14.33, -7.14, 3.54], ["Cu", 16.1, -5.34, 3.54], ["Cu", 3.59, -5.37, -5.37], ["Cu", 5.38, -3.57, -5.36], ["Cu", 7.18, -1.79, -5.37], ["Cu", 3.59, -7.2, -3.58], ["Cu", 5.38, -5.39, -3.59], ["Cu", 7.17, -3.59, -3.58], ["Cu", 8.97, -1.8, -3.59], ["Cu", 10.74, 0.0, -3.58], ["Cu", 12.48, 1.83, -3.58], ["Cu", 5.38, -7.18, -1.8], ["Cu", 7.18, -5.41, -1.79], ["Cu", 8.95, -3.6, -1.8], ["Cu", 10.73, -1.83, -1.8], ["Cu", 12.48, -0.02, -1.78], ["Cu", 5.38, -8.95, -0.01], ["Cu", 7.17, -7.18, 0.0], ["Cu", 8.96, -5.4, 0.0], ["Cu", 10.72, -3.58, 0.0], ["Cu", 12.52, -1.81, -0.01], ["Cu", 14.31, -0.03, -0.01], ["Cu", 5.36, -10.73, 1.77], ["Cu", 7.16, -8.96, 1.79], ["Cu", 8.97, -7.18, 1.79], ["Cu", 10.75, -5.37, 1.78], ["Cu", 12.53, -3.57, 1.77], ["Cu", 14.33, -1.8, 1.77], ["Cu", 7.16, -10.73, 3.57], ["Cu", 8.96, -8.96, 3.57], ["Cu", 10.76, -7.15, 3.55], ["Cu", 12.54, -5.34, 3.54], ["Cu", 14.33, -3.56, 3.55], ["Cu", 12.58, -7.14, 5.3], ["Cu", 14.32, -5.33, 5.33], ["Cu", 16.1, -3.56, 5.33], ["Cu", 17.89, -7.13, 3.54], ["Cu", 3.6, -3.59, -3.59], ["Cu", 5.4, -1.8, -3.58], ["Cu", 7.21, 0.0, -3.62], ["Cu", 3.61, -5.4, -1.79], ["Cu", 5.42, -3.63, -1.79], ["Cu", 7.19, -1.8, -1.82], ["Cu", 8.97, -0.01, -1.8], ["Cu", 10.72, 1.81, -1.79], ["Cu", 12.51, 3.61, -1.81], ["Cu", 3.58, -7.18, -0.01], ["Cu", 5.4, -5.41, 0.01], ["Cu", 7.21, -3.63, -0.01], ["Cu", 8.93, -1.8, 0.0], ["Cu", 10.71, -0.03, -0.01], ["Cu", 12.51, 1.76, -0.02], ["Cu", 5.37, -7.18, 1.78], ["Cu", 7.19, -5.4, 1.79], ["Cu", 8.95, -3.59, 1.79], ["Cu", 10.73, -1.79, 1.78], ["Cu", 12.54, -0.05, 1.79], ["Cu", 5.36, -8.95, 3.57], ["Cu", 7.15, -7.16, 3.56], ["Cu", 8.96, -5.36, 3.55], ["Cu", 10.75, -3.55, 3.55], ["Cu", 12.54, -1.79, 3.57], ["Cu", 14.32, 0.0, 3.58], ["Cu", 5.33, -10.76, 5.33], ["Cu", 7.15, -8.95, 5.35], ["Cu", 8.94, -7.14, 5.29], ["Cu", 10.77, -5.31, 5.31], ["Cu", 12.55, -3.54, 5.35], ["Cu", 14.33, -1.77, 5.35], ["Cu", 12.58, -5.31, 7.13], ["Cu", 14.36, -3.52, 7.13], ["Cu", 1.74, -3.6, -1.78], ["Cu", 5.44, 0.03, -1.84], ["Cu", 3.57, -3.7, 0.01], ["Cu", 5.52, -1.86, 0.0], ["Cu", 7.18, 0.01, 0.01], ["Cu", 8.97, 1.82, 0.01], ["Cu", 10.78, 3.64, 0.0], ["Cu", 3.57, -5.41, 1.8], ["Cu", 5.41, -3.64, 1.79], ["Cu", 7.18, -1.82, 1.81], ["Cu", 8.93, -0.02, 1.8], ["Cu", 3.57, -7.17, 3.56], ["Cu", 5.37, -5.39, 3.57], ["Cu", 7.17, -3.59, 3.58], ["Cu", 8.95, -1.8, 3.59], ["Cu", 10.75, -0.03, 3.61], ["Cu", 5.36, -7.15, 5.34], ["Cu", 7.16, -5.35, 5.33], ["Cu", 8.95, -3.57, 5.35], ["Cu", 10.75, -1.8, 5.38], ["Cu", 5.29, -8.91, 7.09], ["Cu", 7.17, -7.1, 7.09], ["Cu", 8.94, -5.32, 7.13], ["Cu", 1.63, -1.83, 0.01], ["Cu", 5.42, 1.86, 0.02], ["Cu", 1.74, -3.64, 1.79], ["Cu", 5.47, 0.04, 1.84], ["Cu", 3.57, -3.62, 3.58], ["Cu", 3.57, -5.39, 5.36], ["Cu", 3.56, -7.13, 7.14], ["Cu", 7.15, -16.09, -1.77], ["W", 14.31, 0.01, -3.56], ["W", 10.76, -7.11, 7.09], ["W", 3.56, -1.79, -1.69], ["W", 10.78, 1.79, 1.82], ["W", 3.59, 0.02, 0.0], ["W", 3.59, -1.77, 1.7]]}, "notes_on_the_results": {"doubts": ["In r²SCAN, PBEsol and LDA the cells differ so much that the value is over 15% unsure."]}, "run_times": ["relaxations with the learned potential PET-MAD, and not DFT, 4 runs (208 atoms): 42 to 54 s each on 4 vCPUs (AMD EPYC).", "PBEsol relaxation, in VASP, 4 runs (208 atoms): 903 to 5,344 s each on 32 vCPUs (AMD EPYC, Intel Xeon).", "r²SCAN single point with optical matrix elements, in VASP, 6 runs (208 atoms): 2,275 to 5,951 s each on 32 vCPUs (AMD EPYC, Intel Xeon).", "PBEsol single point with optical matrix elements, in VASP, 6 runs (208 atoms): 2,152 to 3,401 s each on 32 vCPUs (AMD EPYC, Intel Xeon).", "LDA single point with optical matrix elements, in VASP, 6 runs (208 atoms): 2,284 to 3,869 s each on 32 vCPUs (AMD EPYC, Intel Xeon)."]}